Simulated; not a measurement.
{"formula": "NaCu3Ru4O12", "space_group": "Im-3", "property": "magnetic ordering temperature, exchange couplings and magnons", "method": {"name": "r²SCAN linear response, with a classical Monte Carlo", "program": "The DFT code and UppASD 6.0.2"}, "notes": ["These values belong to the calculated collinear order, which may well not be the real one, and another order would have others.", "The spins are turned slightly, with all the electrons free to relax, and the energy is mapped on E = −Σ J e·e over pairs of unit vectors, so a positive J favours parallel spins.", "The response leaves out the U with which the crystal was relaxed.", "The Curie–Weiss temperature is much rougher than an ordering temperature, and can have the wrong sign where couplings compete.", "A coupling's neighbours are the number of such pairs that an atom of its first site has, on average.", "The remaining notes are on the crystal's structure and ground state.", "r²SCAN+U can choose the wrong magnetic order, or give one to a crystal that really has none."], "caution": "Some of these results are doubtful; see the notes after them.", "values": {"curie_temperature_K": 299, "mean_field_temperature_K": 483, "curie_weiss_temperature_K": 110, "model_keeps_the_order": true, "magnon_bandwidth_meV": 415, "mean_spins_with_what_they_induce_μB": {"Cu": 0.53, "Ru": 1.9}, "chief_couplings": [{"pair": "Cu–Ru", "distance_Å": 3.2, "neighbours": 8, "spins": "opposed", "J_meV": -11.9}, {"pair": "Cu–Cu", "distance_Å": 3.7, "neighbours": 4, "spins": "parallel", "J_meV": -0.8}, {"pair": "Cu–Cu", "distance_Å": 6.41, "neighbours": 8, "spins": "parallel", "J_meV": 1.3}, {"pair": "Cu–Cu", "distance_Å": 7.4, "neighbours": 2, "spins": "parallel", "J_meV": 3.3}, {"pair": "Cu–Cu", "distance_Å": 7.4, "neighbours": 4, "spins": "parallel", "J_meV": -0.1}, {"pair": "Ru–Ru", "distance_Å": 3.7, "neighbours": 6, "spins": "parallel", "J_meV": 23.6}, {"pair": "Ru–Ru", "distance_Å": 5.23, "neighbours": 6, "spins": "parallel", "J_meV": -4.1}, {"pair": "Ru–Ru", "distance_Å": 5.23, "neighbours": 6, "spins": "parallel", "J_meV": -1.7}, {"pair": "Ru–Ru", "distance_Å": 6.41, "neighbours": 6, "spins": "parallel", "J_meV": -2.8}, {"pair": "Ru–Ru", "distance_Å": 6.41, "neighbours": 2, "spins": "parallel", "J_meV": -0.2}, {"pair": "Ru–Ru", "distance_Å": 7.4, "neighbours": 6, "spins": "parallel", "J_meV": -4.9}]}, "structure": {"cell": {"a": 7.396}, "sites": [["Na", "2a", 0, 0, 0], ["Cu", "6b", 0, 0.5, 0.5], ["Ru", "8c", 0.25, 0.25, 0.25], ["O", "24g", 0, 0.1776, 0.3099]], "relaxed_in": "r²SCAN+U (U = 3 eV on Cu)", "starting_structure": "a measured one from the Crystallography Open Database"}, "measured": ["Measurements find no magnetic order (a Pauli paramagnet; quoted by Krimmel et al., Physical Review B, 2009)."], "ground_state": {"method": "r²SCAN+U", "program": "dft", "energy_above_hull_meV_per_atom": 5, "magnetic_order": "ferrimagnetic"}, "notes_on_the_results": {"notes": ["An oxide or a halide without a gap is often a false metal, whose couplings can be far from the real crystal's.", "In this calculation it is a metal. The moment on O (0.15 μB) counts as induced, and not as a spin. Induced moments are by Hirshfeld's partitioning.", "All of one atom's couplings add up to: Cu +103, Ru +138 meV. In such a sum each counts as positive where it favours this order. The model fades them out between 12 and 24 Å, and each sum is of the faded ones, though the chief couplings are given whole. In the model, parallel spins lie 80 meV per spin above this order, with the structure held.", "In the model this order is stable against every small turn, so no spiral, canting or other order lies lower.", "Pairs with the small moments of Cu carry 41% of the couplings. Such moments change their size as they turn, which the model leaves out, so the temperatures are rough. Couplings that oppose this order cancel 32% of those that favour it. The Monte Carlo's figure is sensitive to errors in that share. In a ferrimagnet the Curie–Weiss temperature describes only the susceptibility far above the transition, and says little about the transition itself.", "The magnons are from linear spin-wave theory without anisotropy, and the stiffness D of ħω = Dq² is 226 meV Å². That is an exchange stiffness A of 2.7 pJ/m. But the long waves depend too much on distant couplings for that to be given as a value. The higher magnons would be broadened by the electrons' spin flips.", "The response is on a k-mesh of 512 points, with a smearing of 0.1 eV.", "A metal's distant couplings converge slowly. In our test on 142 metals of up to 16 atoms, by the force theorem, a k-mesh 1.5 times as fine, with the couplings faded out by 36 Å, changed the mean-field temperature by a median 1%. It changed those stiffnesses and magnon speeds that we would give as values by a median 3%, and one in ten by over 14%, and it reversed the order's stability against small turns in 9 of the metals.", "The remaining notes are on the crystal's structure and ground state.", "The crystal comes out as a metal with its U, which suits insulators: a U favours moments, and an order of charges or orbitals that would open a gap can be missed.", "The ground state leaves out spin–orbit coupling, which is strong on Ru, and can change or remove the moments, and with them the order and any gap."]}, "run_times": {"this_property": ["r²SCAN single point (20 atoms, 5×5×5 k-mesh, spin-polarised, light settings): 20 s on 4 vCPUs (AMD EPYC).", "r²SCAN single point with exchange couplings (20 atoms, 8×8×8 k-mesh, spin-polarised): 14 min on 8 vCPUs (Intel Xeon).", "UppASD, classical Heisenberg Monte Carlo temperature scan with the model's ground state and spin waves (7 spins and 6,969 couplings per cell, supercells of some thousands of spins): 5.4 min on 4 vCPUs (AMD EPYC).", "Together these used 2.3 vCPU-hours."]}}